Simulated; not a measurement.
{"formula": "Li2AcPuSe4", "space_group": "P2/m", "property": "band gap", "method": {"name": "HSE06, without phonons or spin–orbit coupling", "program": "dft", "known_error": "We have no test on such magnets, and in our tests on four magnetic dioxides of actinides HSE06 missed the measured gap by 0.3 eV on average."}, "notes": ["The least direct gap is taken within one spin.", "Whether the gap is direct is judged in the zone of the magnetic cell, which is twice as large as the crystal's primitive cell and folds its bands.", "Spin–orbit coupling, which is left out, splits a partly filled f shell, and may change this gap markedly.", "The remaining notes are on the crystal's structure and ground state.", "A partly filled 5f shell has several states in r²SCAN, and a calculation can end in one that is up to 0.1 eV per atom above the lowest, with another gap and another ranking of the magnetic orders.", "r²SCAN puts the filled 5f levels of plutonium too high and the empty ones too low, so the real gap may be much wider than r²SCAN's.", "r²SCAN+rVV10 can choose the wrong magnetic order, or give one to a crystal that really has none."], "caution": "The crystal's structure or ground state is in some doubt; see the notes after the results.", "structure": {"cell": {"a": 6.924, "b": 4.295, "c": 7.437, "beta": 110.96}, "sites": [["Li", "1a", 0, 0, 0], ["Li", "1f", 0, 0.5, 0.5], ["Ac", "1e", 0.5, 0.5, 0], ["Pu", "1g", 0.5, 0, 0.5], ["Se", "2m", 0.2342, 0, 0.7317], ["Se", "2n", 0.2412, 0.5, 0.2601]], "relaxed_in": "r²SCAN+rVV10", "starting_structure": "a calculated one from the Alexandria database"}, "values": {"band_gap_eV": 2.22, "gap_type": "indirect", "least_direct_gap_eV": 2.32, "band_gap_with_spin_orbit_eV": null}, "ground_state": {"method": "r²SCAN+rVV10", "program": "dft", "energy_above_hull_meV_per_atom": 61, "band_gap_eV": 0.75, "band_gap_with_spin_orbit_eV": 0.77, "magnetic_order": "ferrimagnetic"}, "notes_on_the_results": {"notes": ["Both edges belong to the spin of the positive moments.", "HSE06 with spin–orbit coupling isn't set up here for magnets. The change that the coupling makes in r²SCAN+rVV10 would leave a gap of 2.24 eV, but what it does to this partly filled shell there needn't hold in HSE06.", "The remaining notes are on the crystal's structure and ground state.", "The ground state's moments on plutonium are the spins alone, without the orbital moments that spin–orbit coupling brings. The real moments on plutonium, and their order, may be quite different, or they may vanish.", "Its opposed Pu moments are equal, as in an antiferromagnet, and it counts as ferrimagnetic only because the cell that was calculated lacks the symmetry that relates their sites in the structure that is given.", "In its magnetic order, a distortion shifts atoms by up to 0.01 Å, which is averaged out in the structure that is given."]}, "run_times": {"this_property": ["HSE06 single point with band energies, 2 runs (16 atoms, 12 k-points, bands at 7 k-points, spin-polarised): 6.5 to 24 min each on 32 vCPUs (AMD EPYC).", "PBEsol+U single point, 2 runs (16 atoms, 8 k-points, spin-polarised): 15 to 27 s each on 4 vCPUs (AMD EPYC).", "PBEsol+U search for the lowest filling of the orbitals (16 atoms, 8 k-points, spin-polarised, light settings): 2.8 min on 4 vCPUs (AMD EPYC).", "Together these used 17 vCPU-hours."]}}